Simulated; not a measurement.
{"subject": "diamond with In on 1.56% of the C sites (2.8×10²¹ cm⁻³)", "series": ["Dopants on 1.56% of the C sites of diamond (2.8×10²¹ cm⁻³)", "In in diamond"], "host": {"name": "diamond", "space_group": "Fd-3m", "conventional_vectors_ang": {"a": [3.56, 0.0, 0.0], "b": [0.0, 3.56, 0.0], "c": [0.0, 0.0, 3.56]}, "about": "Its lattice was relaxed beforehand in our DFT code, with r²SCAN.", "conduction_edge_at": "0.73 of the way from Γ to X", "valence_edge_at": "Γ"}, "cell": {"about": "One neutral dopant in a periodic cell with the undoped lattice, so the dopants form an ordered array, all of them substitutional, with no pairs, clusters or compensating defects. It doesn't show whether so much can be dissolved, or how much of it would be active in a real sample. In particular, one neutral dopant can't form a negative DX centre by taking another's electron.", "formula": "C63In", "nearest_dopants_apart_ang": 7.1, "vectors_ang": [[7.119, 0.0, 0.0], [0.0, 7.119, 0.0], [0.0, 0.0, 7.119]]}, "structure": {"method": "r²SCAN in VASP 6.6.1 (our patched build), on a k-mesh of 4×4×4, shifted off Γ, with our own optimiser. PBEsol first relaxed 6 starts with no symmetry in a cell of 64 atoms: the dopant on its site, with its neighbours moved out or in, with a bond broken in either of two ways, and shaken. r²SCAN then relaxed the lowest few there, each with the symmetry that it nearly had, and the best once more with no symmetry and a bond stretched. A form with less symmetry is taken only if it's lower by about 0.03 eV. In r²SCAN, a dopant whose valence differs from the replaced atom's began with a moment, and unless one is given lost it, or was lower without it. A hybrid's own relaxation, which wasn't run, might trap a carrier that this leaves free.", "site": "C site, beside 4 C", "point_group": "-43m", "keeps_the_site's_symmetry": true, "dopant's_move_ang": 0.0, "bonds_ang": ["C 1.894", "C 1.894", "C 1.894", "C 1.894"], "moment_bohr_magnetons": 0.98, "the_replaced_atom's_bonds_ang": ["C 1.541", "C 1.541", "C 1.541", "C 1.541"], "atoms_near_the_dopant_ang": ["In 0.000 0.000 0.000", "C -1.094 -1.094 -1.094", "C -1.094 1.094 1.094", "C 1.094 -1.094 1.094", "C 1.094 1.094 -1.094", "C -0.025 1.823 1.823", "C 0.025 1.823 -1.823", "C 0.025 -1.823 1.823", "C -0.025 -1.823 -1.823", "C 1.823 -0.025 1.823", "C 1.823 0.025 -1.823", "C 1.823 1.823 -0.025", "C 1.823 -1.823 0.025", "C -1.823 0.025 1.823", "C -1.823 -0.025 -1.823", "C -1.823 1.823 0.025", "C -1.823 -1.823 -0.025", "C 2.676 -0.888 -0.888", "C 2.676 0.888 0.888", "C -2.676 -0.888 0.888", "C -2.676 0.888 -0.888", "C -0.888 2.676 -0.888", "C -0.888 -2.676 0.888", "C -0.888 -0.888 2.676", "C -0.888 0.888 -2.676", "C 0.888 2.676 0.888", "C 0.888 -2.676 -0.888", "C 0.888 -0.888 -2.676", "C 0.888 0.888 2.676"]}, "lattice_strain": {"method": "r²SCAN in VASP 6.6.1 (our patched build): the doped cell's stress, less the undoped cell's and corrected for the plane waves' cutoff and the forces left on its atoms, over the host's stiffness. This is the strain that would free the cell, to first order, averaged over the dopant's orientations. It includes the free carriers' own effect. The bands below are at the undoped lattice, and the gap's further change is the undoped host's under this strain, in r²SCAN.", "known_error": "Against measured lattices, for 17 dopants in Si, Ge, diamond, GaAs, GaSb and two oxides, the median error in the strain over the dopants' density was 0.25 Å³, or 9%, with every sign right, which passed our check. In those oxides, Nb's in SrTiO₃ was 1% too large, and Sn's in In₂O₃ 37% too small. It has no layered host.", "mean_linear_strain_percent": 1.54, "linear_strain_over_the_dopants'_density_ang3": 5.56, "gap's_further_change_eV": -0.106}, "bands": {"method": "Each method is a self-consistent run in VASP 6.6.1 (our patched build) on the structure above, with a Gaussian smearing of 0.08 eV and no spin–orbit coupling. Our own script unfolds its orbitals by projecting them on the host's Bloch states. A doped cell's band edge is where most of the weight of the host's edge state has gone, so the dopant's own states may lie in the gap beyond it. Where the dopant splits degenerate states, an edge or valley is the mean of those that fold onto one k-point of the cell. Changes are from the same cell with no dopant, and an edge's own shift is against the mean potential at the cores of the host's atoms beyond the dopant's neighbours. A share on an atom is that of the weight within all the atoms' spheres. Carriers count as free where over half of their orbital (or 35%, if that gives a whole number of them) lies on the host's few states nearest the edge, or nearly all on its nearest dozen, and the edge itself holds some. Two filled orbitals that share one such state evenly count as one. The plane waves reach 430 eV, with the PAW files C_GW and In_d_GW. Levels are from the doped cell's valence edge, and their ranges are over the k-points that were run. The dopant's own are the states with over a quarter of their weight on it, within the energies that were looked at. For these levels, an edge that isn't well defined is taken as the undoped cell's, aligned by the potential at the cores, or, in a cell with no free carriers or partly filled band, as its lowest empty level, if that is higher.", "known_error": "Which of a dopant's carriers are bound, and its own levels, weren't checked against measurements, and one dopant in a cell can't be a mixture of charge states. Mo on 6.25% of In₂O₃'s In sites has no free electrons here in HSE06, though measured Mo-doped films have 2 to 5×10²⁰ cm⁻³. In our tests on F in ZnO and Al in Si, a cutoff of 620 eV with finer grids moved the meta-GGAs' change of gap, Fermi level and mass by at most 1%. For Al in 54 atoms of Si, a finer k-mesh moved HSE06's by 3%, 1% and under 1%. The array's shape matters. For 147 dopants in two shapes of cell, scaled to one concentration, r²SCAN's change of gap differed by a median of 0.012 eV (28% of it), and for one in ten by over 0.04 eV, or more than its own size.", "HSE06, a screened hybrid": {"k_mesh": "3×3×3, through Γ", "spin": "It was started with a moment, and the array's moments are all parallel. An edge's level is the two spins' mean.", "outcome": "It gives no free carriers to the host's bands. The Fermi level lies in a partly filled band of the dopant's own making.", "moment_bohr_magnetons": {"cell": 1.0, "in_the_dopant's_sphere": 0.19, "in_its_neighbours'": 0.38}, "undoped_gap_eV": 5.295, "conduction_edge": {"shift_eV": 0.048, "weight_kept_percent": 89, "on_the_dopant_percent": 3.7, "split_in_the_minority_spin_between": [{"shift_eV": 0.013, "weight_percent": 45}, {"shift_eV": 0.101, "weight_percent": 44}], "minority_spin_over_majority_eV": 0.018}, "valence_edge": {"note": "It isn't well defined, since the dopant spreads its weight over levels that lie well apart.", "split_in_the_majority_spin_between": [{"shift_eV": -0.815, "weight_percent": 53}, {"shift_eV": 0.995, "weight_percent": 41}]}, "impurity_bands_in_the_gap": [{"spin": "majority", "range_at_its_few_k_points_eV": [-0.15, 1.0], "on_the_dopant_percent": 26, "on_its_neighbours_percent": 37, "can_hold_electrons": 1}, {"spin": "majority", "range_at_its_few_k_points_eV": [0.49, 1.0], "on_the_dopant_percent": 24, "on_its_neighbours_percent": 34, "can_hold_electrons": 2}, {"spin": "minority", "range_at_its_few_k_points_eV": [0.47, 1.54], "on_the_dopant_percent": 28, "on_its_neighbours_percent": 38, "can_hold_electrons": 1}, {"spin": "minority", "range_at_its_few_k_points_eV": [1.09, 1.54], "on_the_dopant_percent": 26, "on_its_neighbours_percent": 35, "can_hold_electrons": 2}], "dopant's_own_levels": [{"shell": "p", "spin": "minority", "range_at_its_few_k_points_eV": [1.09, 1.31], "on_the_dopant_percent": 27}], "energies_looked_at_eV": [-1.9, 8.8], "notes": ["Its k-mesh is too coarse to give a wide band's mean level or filling, and may part one such band into several entries."]}, "r²SCAN, a meta-GGA": {"k_mesh": "6×6×6, shifted off Γ", "spin": "It was started with a moment, and the array's moments are all parallel. An edge's level is the two spins' mean.", "outcome": "It gives no free carriers to the host's bands. The Fermi level lies in a partly filled band of the dopant's own making.", "moment_bohr_magnetons": {"cell": 0.98, "in_the_dopant's_sphere": 0.17, "in_its_neighbours'": 0.36}, "undoped_gap_eV": 4.331, "conduction_edge": {"shift_eV": 0.05, "weight_kept_percent": 88, "on_the_dopant_percent": 3.5, "split_in_the_minority_spin_between": [{"shift_eV": 0.022, "weight_percent": 48}, {"shift_eV": 0.106, "weight_percent": 40}], "minority_spin_over_majority_eV": 0.02}, "valence_edge": {"note": "It isn't well defined, since the dopant spreads its weight over levels that lie well apart.", "split_in_the_majority_spin_between": [{"shift_eV": -0.789, "weight_percent": 54}, {"shift_eV": 0.991, "weight_percent": 41}]}, "impurity_bands_in_the_gap": [{"spin": "majority", "mean_eV": 0.16, "range_eV": [-0.12, 0.99], "filled_percent": 100, "on_the_dopant_percent": 27, "on_its_neighbours_percent": 37, "can_hold_electrons": 1}, {"spin": "minority", "mean_eV": 0.5, "range_eV": [0.24, 1.29], "filled_percent": 97, "on_the_dopant_percent": 28, "on_its_neighbours_percent": 38, "can_hold_electrons": 1}, {"spin": "majority", "mean_eV": 0.67, "range_eV": [0.49, 0.99], "filled_percent": 99, "on_the_dopant_percent": 24, "on_its_neighbours_percent": 34, "can_hold_electrons": 2}, {"spin": "minority", "mean_eV": 1.0, "range_eV": [0.84, 1.29], "filled_percent": 52, "on_the_dopant_percent": 26, "on_its_neighbours_percent": 35, "can_hold_electrons": 2}], "dopant's_own_levels": [{"shell": "p", "lies": "in the gap", "spin": "majority", "mean_eV": 0.24, "range_eV": [-0.05, 0.65], "filled_percent": 100, "on_the_dopant_percent": 27}, {"shell": "p", "lies": "in the gap", "spin": "minority", "mean_eV": 0.75, "range_eV": [0.3, 1.06], "filled_percent": 80, "on_the_dopant_percent": 27}], "energies_looked_at_eV": [-1.8, 7.9]}, "TASK, a meta-GGA made for band gaps": {"k_mesh": "6×6×6, shifted off Γ", "spin": "It was started with a moment, and the array's moments are all parallel. An edge's level is the two spins' mean.", "outcome": "The dopant mixes so strongly with the host's valence band that its holes are neither clearly free nor clearly bound, so they are given no number, Fermi level or mass.", "moment_bohr_magnetons": {"cell": 0.91, "in_the_dopant's_sphere": 0.17, "in_its_neighbours'": 0.34}, "undoped_gap_eV": 4.302, "conduction_edge": {"shift_eV": 0.06, "weight_kept_percent": 88, "on_the_dopant_percent": 3.1, "split_in_the_minority_spin_between": [{"shift_eV": 0.034, "weight_percent": 51}, {"shift_eV": 0.124, "weight_percent": 37}], "minority_spin_over_majority_eV": 0.024}, "valence_edge": {"note": "It isn't well defined, since the dopant spreads its weight over levels that lie well apart.", "split_in_the_majority_spin_between": [{"shift_eV": -0.903, "weight_percent": 49}, {"shift_eV": 0.965, "weight_percent": 45}]}, "impurity_bands_in_the_gap": [{"spin": "minority", "mean_eV": 0.34, "range_eV": [0.04, 1.23], "filled_percent": 97, "on_the_dopant_percent": 27, "on_its_neighbours_percent": 37, "can_hold_electrons": 1}, {"spin": "majority", "mean_eV": 0.59, "range_eV": [0.38, 0.96], "filled_percent": 98, "on_the_dopant_percent": 23, "on_its_neighbours_percent": 33, "can_hold_electrons": 2}, {"spin": "minority", "mean_eV": 0.89, "range_eV": [0.7, 1.23], "filled_percent": 54, "on_the_dopant_percent": 25, "on_its_neighbours_percent": 34, "can_hold_electrons": 2}], "dopant's_own_levels": [{"shell": "p", "lies": "in the gap", "spin": "minority", "mean_eV": 0.53, "range_eV": [0.11, 0.94], "filled_percent": 92, "on_the_dopant_percent": 27}], "energies_looked_at_eV": [-1.8, 7.9]}, "LAK, a meta-GGA made for gaps and bonding": {"k_mesh": "6×6×6, shifted off Γ", "spin": "It was started with a moment, and the array's moments are all parallel. An edge's level is the two spins' mean.", "outcome": "It gives no free carriers to the host's bands. The Fermi level lies in a partly filled band of the dopant's own making.", "moment_bohr_magnetons": {"cell": 0.99, "in_the_dopant's_sphere": 0.21, "in_its_neighbours'": 0.38}, "undoped_gap_eV": 4.748, "conduction_edge": {"shift_eV": 0.044, "weight_kept_percent": 88, "on_the_dopant_percent": 3.3, "split_in_the_minority_spin_between": [{"shift_eV": 0.011, "weight_percent": 49}, {"shift_eV": 0.11, "weight_percent": 38}], "minority_spin_over_majority_eV": 0.02}, "valence_edge": {"note": "It isn't well defined, since the dopant spreads its weight over levels that lie well apart.", "split_in_the_majority_spin_between": [{"shift_eV": -0.78, "weight_percent": 55}, {"shift_eV": 1.077, "weight_percent": 39}]}, "impurity_bands_in_the_gap": [{"spin": "majority", "mean_eV": 0.26, "range_eV": [-0.01, 1.08], "filled_percent": 100, "on_the_dopant_percent": 27, "on_its_neighbours_percent": 38, "can_hold_electrons": 1}, {"spin": "minority", "mean_eV": 0.63, "range_eV": [0.37, 1.4], "filled_percent": 97, "on_the_dopant_percent": 29, "on_its_neighbours_percent": 38, "can_hold_electrons": 1}, {"spin": "majority", "mean_eV": 0.77, "range_eV": [0.6, 1.08], "filled_percent": 100, "on_the_dopant_percent": 24, "on_its_neighbours_percent": 35, "can_hold_electrons": 2}, {"spin": "minority", "mean_eV": 1.12, "range_eV": [0.97, 1.4], "filled_percent": 52, "on_the_dopant_percent": 26, "on_its_neighbours_percent": 36, "can_hold_electrons": 2}], "dopant's_own_levels": [{"shell": "p", "lies": "in the gap", "spin": "majority", "mean_eV": 0.44, "range_eV": [0.05, 0.8], "filled_percent": 100, "on_the_dopant_percent": 27}, {"shell": "p", "lies": "in the gap", "spin": "minority", "mean_eV": 0.91, "range_eV": [0.43, 1.18], "filled_percent": 76, "on_the_dopant_percent": 28}], "energies_looked_at_eV": [-1.8, 8.3]}, "agreement": "The methods that give one agree on the number of free carriers."}, "run_times": ["PBEsol relaxation of a doped cell in VASP, 6 runs (64 atoms): 163 to 423 s each on 8 vCPUs (AMD EPYC).", "r²SCAN relaxation of a doped cell in VASP (64 atoms): 394 s on 8 vCPUs (AMD EPYC).", "r²SCAN relaxation of a doped cell in VASP (64 atoms): 1,600 s on 32 vCPUs (AMD EPYC).", "r²SCAN stress of the doped cell in VASP (64 atoms): 370 s on 16 vCPUs (AMD EPYC).", "r²SCAN stress of the undoped cell in VASP (64 atoms): 388 s on 8 vCPUs (AMD EPYC).", "r²SCAN bands of the doped cell in VASP (64 atoms): 426 s on 16 vCPUs (AMD EPYC).", "r²SCAN bands of the undoped cell in VASP (64 atoms): 237 s on 16 vCPUs (AMD EPYC).", "TASK bands of the doped cell in VASP (64 atoms): 436 s on 16 vCPUs (AMD EPYC).", "TASK bands of the undoped cell in VASP (64 atoms): 213 s on 16 vCPUs (AMD EPYC).", "LAK bands of the doped cell in VASP (64 atoms): 499 s on 16 vCPUs (AMD EPYC).", "LAK bands of the undoped cell in VASP (64 atoms): 275 s on 16 vCPUs (AMD EPYC).", "HSE06 bands of the doped cell in VASP (64 atoms): 7,128 s on 32 vCPUs (AMD EPYC).", "HSE06 bands of the undoped cell in VASP (64 atoms): 1,374 s on 32 vCPUs (AMD EPYC)."]}